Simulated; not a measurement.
{"formula": "RbKAs2S4", "space_group": "C2", "property": "spin–orbit splittings at the band edges", "method": {"name": "r²SCAN with spin–orbit coupling", "program": "dft", "known_error": "In our tests on 11 semiconductors with no atom heavier than tellurium, r²SCAN's split-off energies were typically 5% under the measured ones (in Carrier and Wei, arXiv:cond-mat/0403409), while its gaps are usually too narrow, and its spin splittings have had only one test against measurement (Sakano et al., arXiv:1205.3005)."}, "notes": ["The bands, and so the gap, were made self-consistent with spin–orbit coupling, with no atom moved.", "Coordinates of k are in the reciprocal axes of the conventional cell.", "The remaining notes are on the crystal's structure and ground state.", "The gap in r²SCAN+rVV10 is typically 20 to 30% too narrow, by our tests."], "structure": {"cell": {"a": 8.429, "b": 9.695, "c": 6.498, "beta": 118.7}, "sites": [["Rb", "2a", 0, 0, 0], ["K", "2b", 0, 0.6909, 0.5], ["As", "2a", 0, 0.4158, 0], ["As", "2b", 0, 0.2736, 0.5], ["S", "4c", 0.196, 0.4126, 0.4579], ["S", "4c", 0.1977, 0.2773, 0.9606]], "relaxed_in": "r²SCAN+rVV10", "starting_structure": "a calculated one from the Open Quantum Materials Database"}, "values": {"r²SCAN_gap_without_the_coupling_eV": 2.06, "r²SCAN_gap_with_the_coupling_eV": 2.05, "valence_top_at": "near k = (0.08, 1, −0.1)", "conduction_bottom_at": "near k = (0.08, 1, −0.33)", "valence_spin_splitting_meV": 1, "conduction_spin_splitting_meV": 2}, "ground_state": {"method": "r²SCAN+rVV10", "program": "dft", "energy_above_hull_meV_per_atom": 44, "magnetic_order": "none"}, "notes_on_the_results": {"notes": ["Without the coupling, neither edge is a threefold level that lies clear of the other bands, so no split-off energy is given.", "Spins at the valence edge: the band's two branches lie within 1 meV of each other. The edge lies 0.102 Å⁻¹ from the zone-boundary point k = (0, 1, 0), where time reversal makes them meet, and 3.5 meV higher than the band there. That is more than the splitting, so the edge has been moved by something else, and no linear coefficient describes it.", "Spins at the conduction edge: the band's two branches lie 1.5 meV apart. The edge is a valley away from the k-points at which time reversal makes them meet, so it has no linear coefficient. Of such points the band comes nearest to the edge at the zone-boundary point k = (1, 0, −0.5), 88 meV higher, near which its branches part by 2αk, with α of 0.11 eV Å along [3 0 −2], under 0.05 along [2 0 3], and next to nothing at right angles to both."]}, "run_times": {"this_property": ["r²SCAN single point, 2 runs (8 atoms): 10 s (36 k-points) and 16 s (175 k-points) on 4 vCPUs (Intel Xeon).", "r²SCAN single point with band energies, 3 runs (8 atoms, 36 k-points): from 9 s (bands at 20 k-points) to 47 s (bands at 98 k-points) on 4 vCPUs (Intel Xeon), summing to 79 s.", "r²SCAN+SOC single point with band energies (8 atoms, 36 k-points, with a search for the band edges over many further k-points): 31 s on 16 vCPUs (Intel Xeon).", "Together these used 15 vCPU-minutes."]}}